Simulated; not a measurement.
{"formula": "ErCuIn", "space_group": "P-62m", "property": "Bader charges", "method": {"name": "r²SCAN, with Bader's analysis of the density", "program": "our DFT code", "known_error": "In our tests on ten compounds of lanthanides with 4f in the core, our DFT code's charge on the lanthanide was 0.03 to 0.08 e higher than VASP's, and no other element's differed by more."}, "notes": ["Sites are numbered by element in the order of the structure's list, and are given only where an element's atoms differ by 0.05 e or more.", "A Bader charge is not an oxidation state: in a salt it's usually smaller, and in an alloy it also counts how the atoms share the space.", "Our own script averages the atoms' charges, and gives any maximum of the density on a bond between two like atoms of a non-metal or metalloid to those atoms.", "Electrons between the atoms, as in an electride, count as an atom's unless the density has a maximum there.", "The remaining notes are on the crystal's structure and ground state.", "Er is calculated as trivalent, with its 4f electrons held in the core, so their moment and levels are left out. Its PAW file is pslibrary's, regenerated with an added f projector that was set by agreement with VASP."], "structure": {"cell": {"a": 7.424, "c": 3.825}, "sites": [["Er", "3f", 0.4094, 0, 0], ["Cu", "1a", 0, 0, 0], ["Cu", "2d", "1/3", "2/3", 0.5], ["In", "3g", 0.7431, 0, 0.5]], "relaxed_in": "r²SCAN", "starting_structure": "a calculated one from the Materials Project"}, "values": {"mean_charges_e": {"Er": 1.51, "Cu": -1.03, "In": -0.48}, "charges_of_unlike_sites_e": {"Cu1": -0.76, "Cu2": -1.17}, "mean_basin_volumes_Å3": {"Er": 16.9, "Cu": 19.9, "In": 24.1}}, "ground_state": {"method": "r²SCAN", "program": "our DFT code", "energy_above_hull_meV_per_atom": 0, "magnetic_order_without_4f_moments": "none"}, "run_times": {"this_property": ["Our DFT code, r²SCAN single point with Bader charges (9 atoms, 637 k-points): 59 s on 4 vCPUs (AMD EPYC)."]}}